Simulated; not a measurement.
{"subject": "Diffusion of S along the Σ9 (114)[1-10] symmetric tilt boundary of W (bcc)", "series": ["Solutes and the host's own atoms diffusing along the Σ9 (114)[1-10] symmetric tilt boundary of W (bcc), in which the moving element changes", "Diffusion of S along grain boundaries of W (bcc), in which the boundary changes", "Diffusion of S along the Σ9 (114)[1-10] symmetric tilt boundary of metals, in which the host changes"], "method": "Plane-wave PAW r²SCAN, at a cutoff of 330 eV, with no spin–orbit coupling, zero-point energy, tunnelling or entropy. The periodic cell has 136 sites and one defect, 9.0 Å from its images. Its size is fixed, as are the atoms at its second boundary, 13.0 Å away. The perfect crystal's cell has 128 sites, and meshes that are about as dense. A learned potential proposed the defect's forms and the hops between them, some of several atoms at once, within about 4.5 Å of the boundary. An optimiser of ours then relaxed on r²SCAN's forces the forms that might be lowest, and the forms and saddles of the lowest routes, aiming at 0.03 eV/Å, on 4 k-points and with a Gaussian smearing of 0.25 eV. Those runs had no spin. It passed by those of the host's hops that the potential, corrected by the case's DFT results, put about 0.3 eV or more under their route's top. Hops in which atoms pass from site to site in a ring round the cell were left out. Each relaxed hop was traced from end to end, in steps that move no atom by more than about 1 Å, so a short one may have no points but its ends and its top. No frequencies were calculated. Each energy is a single point on 24 k-points, with a search for lower electronic states, extrapolated from a smearing of 0.15 eV. There the program solves a few k-points and interpolates to the rest, and the search's trials take a coarser mesh. The other methods are such single points on r²SCAN's deciding structures, on 24 k-points, scaled to their own volume of W: PBEsol (330 eV, lengths × 0.9952) and RPBE (330 eV, lengths × 1.0091). Lengths, charges and moments are r²SCAN's. A route is a chain of hops that carries S on without end, at least partly along the named direction, and its migration barrier is its highest point over that defect's lowest form. A guest and its vacancy or extra atom travel together, within about half the cell's width, so routes on which they part are left out. Each activation energy counts from the lowest state in its own cell, so where the boundary binds the mover it can have a higher one than the crystal and still carry more. An activation energy adds the cost of forming that defect from the lowest state of S in the same cell, with the host's atoms taken from or given to the perfect crystal.", "known_errors": "In random cases without a gap, a second search, twice as hard and on another potential, changed the easiest direction's value by 0.03 eV on average (2% of the mean value), and by over 0.1 eV in 4 of 32, and the other direction's by 0.02 eV on average (1% of the mean value), and by over 0.1 eV in 3 of 32. In tests, mostly of metals' grain boundaries, a new search in a cell of about twice the area changed the easiest direction's value by 0.15 eV on average (8% of the mean value), and by over 0.1 eV in 7 of 12, and the other direction's by 0.13 eV on average (6% of the mean value), and by over 0.1 eV in 3 of 11. One ordered boundary or interface at 0 K isn't a real one, which is more disordered and has many routes.", "lab_check": "This sort missed its lab check, of activation energies in metals. Differences between guests in one metal were off by 0.41 eV, or 148% of their measured size. Differences between metals' self-diffusion were off by 0.50 eV, or 54% of their measured size. Most guests' measurements are of the triple product, which includes segregation, and were compared with the route's top over the guest in the perfect crystal. The median of three of our higher-energy boundaries stood for a polycrystal. Each was taken in its easiest direction, though a real polycrystal needs the harder ones too.", "clean_boundary": {"method": "r²SCAN", "crystal": "bcc", "sigma": 9, "disorientation_deg": 38.94, "energy_J_m2": 2.654, "excess_volume_A": 0.35, "work_of_separation_J_m2": 5.47, "roomiest_hole_radius_A": 2.22, "roomiest_hole_radius_in_the_bulk_A": 1.77, "repeat_in_coincidence_cells": 1, "found_by": "A search of 4,197 trials on interatomic potentials, ranked by the learned PET-MAD, varied the grains' slide, the boundary's number of atoms and its repeat, at the crystal's composition. r²SCAN relaxed the lowest candidates, and this is the lowest of those that ended soundly, or the simplest that ties with it."}, "in_the_perfect_crystal": [{"defect": "S on a site", "searched": {"PET-MAD": {"starts": 5, "forms": 1}, "r²SCAN": {"forms": 1}}, "forms": [{"form": "A", "S": {"neighbours_A": {"W": [2.48, 2.48, 2.48, 2.49, 2.74]}, "next_atom_beyond_those_A": 3.05, "Voronoi_volume_A3": 15.7, "from_the_nearest_W_site_A": 0.49, "Bader_charge_e": -0.99}, "over_the_lowest_form_eV": {"r²SCAN": 0.0}}], "lowest_form_over_the_lowest_state_of_S_here_eV": {"r²SCAN": 0.0, "PBEsol": 0.0, "RPBE": 0.0}}, {"defect": "S in place of W, with one W vacancy", "not_calculated": "The learned potential put this defect's forms, and any routes that it found, over 1 eV above another's."}, {"defect": "S as an interstitial, or on a site beside an interstitial W atom", "searched": {"PET-MAD": {"starts": 42, "forms": 2, "paths": 66}, "r²SCAN": {"forms": 2, "paths": 2, "further_tops_looked_at": 5}}, "forms": [{"form": "A", "S": {"neighbours_A": {"W": [2.11, 2.12, 2.31, 2.31, 2.31, 2.31]}, "next_atom_beyond_those_A": 3.57, "Voronoi_volume_A3": 11.3, "from_the_nearest_W_site_A": 1.58, "Bader_charge_e": -1.39}, "over_the_lowest_form_eV": {"r²SCAN": 0.0}}, {"form": "B", "S": {"neighbours_A": {"W": [2.15, 2.16, 2.17, 2.17]}, "next_atom_beyond_those_A": 2.8, "Voronoi_volume_A3": 12.0, "from_the_nearest_W_site_A": 1.72, "Bader_charge_e": -1.25}, "over_the_lowest_form_eV": {"r²SCAN": 0.22}}], "lowest_form_over_the_lowest_state_of_S_here_eV": {"r²SCAN": 3.44, "PBEsol": 3.66, "RPBE": 3.41}, "main_hops": [{"hop": 1, "between_forms": ["A", "B"], "atoms_that_move_A": [["S", 0.79]], "S_at_the_top": {"neighbours_A": {"W": [2.15, 2.16, 2.17, 2.17]}, "next_atom_beyond_those_A": 2.8, "Voronoi_volume_A3": 12.0, "Bader_charge_e": -1.25}, "top": "Its higher end, as no barrier was found between the two.", "top_over_its_two_ends_eV": {"r²SCAN": [0.22, 0.0]}, "top_over_the_lowest_form_eV": {"r²SCAN": 0.22}}], "lowest_route_in_any_direction": {"hops_in_a_repeat": 4, "repeat_A": 3.17, "highest_hop": 1, "migration_barrier_eV": {"r²SCAN": 0.22, "PBEsol": 0.2, "RPBE": 0.16}}}], "at_the_boundary": [{"defect": "S on a site", "searched": {"PET-MAD": {"starts": 28, "forms": 14}, "r²SCAN": {"forms": 2}}, "forms": [{"form": "A", "S": {"height_A": 0.06, "neighbours_A": {"W": [2.44, 2.48, 2.49, 2.63, 2.64, 2.64, 2.64]}, "next_atom_beyond_those_A": 2.97, "Voronoi_volume_A3": 14.3, "from_the_nearest_W_site_A": 0.12, "Bader_charge_e": -1.26}, "over_the_lowest_form_eV": {"r²SCAN": 0.0}}], "lowest_form_over_the_lowest_state_of_S_here_eV": {"r²SCAN": 1.13, "PBEsol": 0.89, "RPBE": 1.05}}, {"defect": "S in place of W, with one W vacancy", "searched": {"PET-MAD": {"starts": 282, "forms": 316, "paths": 1566}, "r²SCAN": {"forms": 36, "paths": 27, "further_tops_looked_at": 51}}, "forms": [{"form": "A", "S": {"height_A": 1.5, "neighbours_A": {"W": [2.28, 2.34, 2.34, 2.38, 2.51]}, "next_atom_beyond_those_A": 3.08, "Voronoi_volume_A3": 15.4, "from_the_nearest_W_site_A": 1.61, "Bader_charge_e": -1.15}, "emptiest_W_site_before_it_was_emptied": {"height_A": 2.02, "neighbours_A": {"W": [2.59, 2.67, 2.68, 2.72, 2.72, 2.79, 3.11, 3.11, 3.15, 3.2, 3.2, 3.31, 3.31]}, "next_atom_beyond_those_A": 4.14, "Voronoi_volume_A3": 17.3}, "nearest_atom_to_that_site_now_A": 1.61, "S_to_that_A": 1.61, "host_atoms_well_off_their_sites": 2, "over_the_lowest_form_eV": {"r²SCAN": 0.0}}, {"form": "B", "S": {"height_A": 1.57, "neighbours_A": {"W": [2.36, 2.4, 2.42, 2.45, 2.54]}, "next_atom_beyond_those_A": 3.12, "Voronoi_volume_A3": 17.1, "from_the_nearest_W_site_A": 1.09, "Bader_charge_e": -1.11}, "emptiest_W_site_before_it_was_emptied": {"height_A": 2.02, "neighbours_A": {"W": [2.59, 2.67, 2.68, 2.72, 2.72, 2.79, 3.11, 3.11, 3.15, 3.2, 3.2, 3.31, 3.31]}, "next_atom_beyond_those_A": 4.14, "Voronoi_volume_A3": 17.3}, "nearest_atom_to_that_site_now_A": 1.54, "S_to_that_A": 4.81, "host_atoms_well_off_their_sites": 1, "over_the_lowest_form_eV": {"r²SCAN": 0.12}}, {"form": "C", "S": {"height_A": 0.03, "neighbours_A": {"W": [2.41, 2.49, 2.5, 2.51, 2.53, 2.53, 2.85]}, "next_atom_beyond_those_A": 3.57, "Voronoi_volume_A3": 16.1, "from_the_nearest_W_site_A": 1.83, "Bader_charge_e": -1.24}, "emptiest_W_site_before_it_was_emptied": {"height_A": 1.45, "neighbours_A": {"W": [2.68, 2.68, 2.69, 2.69, 2.7, 2.7, 2.76, 2.84, 3.11, 3.18, 3.18, 3.28, 3.28]}, "next_atom_beyond_those_A": 4.38, "Voronoi_volume_A3": 16.1}, "nearest_atom_to_that_site_now_A": 1.95, "S_to_that_A": 1.95, "over_the_lowest_form_eV": {"r²SCAN": 0.57}}, {"form": "D", "S": {"height_A": 1.49, "neighbours_A": {"W": [2.41, 2.53, 2.54, 2.58, 2.62, 2.65]}, "next_atom_beyond_those_A": 2.98, "Voronoi_volume_A3": 16.5, "from_the_nearest_W_site_A": 0.26, "Bader_charge_e": -1.14}, "emptiest_W_site_before_it_was_emptied": {"height_A": 0.05, "neighbours_A": {"W": [2.59, 2.63, 2.68, 2.69, 2.69, 2.69, 2.69, 2.98, 3.01, 3.08, 3.08]}, "next_atom_beyond_those_A": 4.28, "Voronoi_volume_A3": 15.6}, "nearest_atom_to_that_site_now_A": 2.3, "S_to_that_A": 2.79, "over_the_lowest_form_eV": {"r²SCAN": 0.78}}, {"form": "E", "S": {"height_A": 0.05, "neighbours_A": {"W": [2.44, 2.52, 2.54, 2.54, 2.7, 2.7, 2.72, 2.88, 3.12, 3.19, 3.19]}, "next_atom_beyond_those_A": 4.14, "Voronoi_volume_A3": 14.6, "from_the_nearest_W_site_A": 0.11, "Bader_charge_e": -1.21}, "emptiest_W_site_before_it_was_emptied": {"height_A": 1.31, "neighbours_A": {"W": [2.68, 2.68, 2.69, 2.69, 2.69, 2.69, 2.76, 3.11, 3.17, 3.2, 3.2, 3.46, 3.46]}, "next_atom_beyond_those_A": 4.25, "Voronoi_volume_A3": 16.9}, "nearest_atom_to_that_site_now_A": 1.84, "S_to_that_A": 4.3, "host_atoms_well_off_their_sites": 1, "over_the_lowest_form_eV": {"r²SCAN": 1.07}}, {"form": "F", "S": {"height_A": 0.26, "neighbours_A": {"W": [2.26, 2.29, 2.45, 2.61, 2.62, 2.71]}, "next_atom_beyond_those_A": 3.01, "Voronoi_volume_A3": 16.1, "from_the_nearest_W_site_A": 1.69, "Bader_charge_e": -1.19}, "emptiest_W_site_before_it_was_emptied": {"height_A": 0.05, "neighbours_A": {"W": [2.59, 2.63, 2.68, 2.69, 2.69, 2.69, 2.69, 2.98, 3.01, 3.08, 3.08]}, "next_atom_beyond_those_A": 4.28, "Voronoi_volume_A3": 15.6}, "nearest_atom_to_that_site_now_A": 2.49, "S_to_that_A": 2.84, "over_the_lowest_form_eV": {"r²SCAN": 1.78}}], "lowest_form_over_the_lowest_state_of_S_here_eV": {"r²SCAN": 2.55, "PBEsol": 2.41, "RPBE": 2.33}, "main_hops": [{"hop": 1, "between_forms": ["C", "D"], "atoms_that_move_A": [["W", 2.09], ["S", 1.82]], "S_at_the_top": {"height_A": 1.76, "neighbours_A": {"W": [2.35, 2.38, 2.41, 2.45, 2.52, 2.57, 2.75]}, "next_atom_beyond_those_A": 3.22, "Voronoi_volume_A3": 14.0, "Bader_charge_e": -1.29}, "top_over_its_two_ends_eV": {"r²SCAN": [1.07, 0.86]}, "top_over_the_lowest_form_eV": {"r²SCAN": 1.64}}, {"hop": 2, "between_forms": ["E", "F"], "atoms_that_move_A": [["S", 2.81], ["W", 1.26]], "S_at_the_top": {"height_A": 0.08, "neighbours_A": {"W": [2.26, 2.26, 2.39, 2.68, 2.69]}, "next_atom_beyond_those_A": 3.22, "Voronoi_volume_A3": 17.5, "Bader_charge_e": -1.11}, "top_over_its_two_ends_eV": {"r²SCAN": [1.22, 0.5]}, "top_over_the_lowest_form_eV": {"r²SCAN": 2.29}}], "lowest_route_along_[1-10]": {"hops_in_a_repeat": 28, "repeat_A": {"[1-10]": 4.48, "[22-1]": 0.0}, "highest_hop": 1, "migration_barrier_eV": {"r²SCAN": 1.64, "PBEsol": 1.49, "RPBE": 1.56}}, "lowest_route_along_[22-1]": {"hops_in_a_repeat": 15, "repeat_A": {"[1-10]": 2.24, "[22-1]": 4.75}, "highest_hop": 2, "migration_barrier_eV": {"r²SCAN": 2.29, "PBEsol": 2.33, "RPBE": 2.11}}}, {"defect": "S as an interstitial, or on a site beside an interstitial W atom", "searched": {"PET-MAD": {"starts": 194, "forms": 77, "paths": 1152}, "r²SCAN": {"forms": 15, "paths": 13, "further_tops_looked_at": 96}}, "forms": [{"form": "A", "S": {"height_A": 0.06, "neighbours_A": {"W": [2.34, 2.45, 2.45, 2.46, 2.46, 2.52, 2.7]}, "next_atom_beyond_those_A": 3.37, "Voronoi_volume_A3": 14.4, "from_the_nearest_W_site_A": 1.56, "Bader_charge_e": -1.21}, "host_atoms_well_off_their_sites": 1, "over_the_lowest_form_eV": {"r²SCAN": 0.0}}, {"form": "B", "S": {"height_A": 0.06, "neighbours_A": {"W": [2.34, 2.45, 2.45, 2.46, 2.46, 2.52, 2.69]}, "next_atom_beyond_those_A": 3.37, "Voronoi_volume_A3": 14.4, "from_the_nearest_W_site_A": 1.56, "Bader_charge_e": -1.21}, "host_atoms_well_off_their_sites": 1, "over_the_lowest_form_eV": {"r²SCAN": 0.01}}, {"form": "C", "S": {"height_A": 0.06, "neighbours_A": {"W": [2.34, 2.45, 2.45, 2.46, 2.46, 2.52, 2.69]}, "next_atom_beyond_those_A": 3.38, "Voronoi_volume_A3": 14.4, "from_the_nearest_W_site_A": 1.56, "Bader_charge_e": -1.21}, "host_atoms_well_off_their_sites": 1, "over_the_lowest_form_eV": {"r²SCAN": 0.01}}, {"form": "D", "S": {"height_A": 0.08, "neighbours_A": {"W": [2.34, 2.44, 2.45, 2.46, 2.46, 2.52, 2.69]}, "next_atom_beyond_those_A": 3.37, "Voronoi_volume_A3": 14.4, "from_the_nearest_W_site_A": 1.56, "Bader_charge_e": -1.21}, "host_atoms_well_off_their_sites": 1, "over_the_lowest_form_eV": {"r²SCAN": 0.03}}, {"form": "E", "S": {"height_A": 1.02, "neighbours_A": {"W": [2.21, 2.27, 2.29, 2.4, 2.47]}, "next_atom_beyond_those_A": 3.05, "Voronoi_volume_A3": 14.4, "from_the_nearest_W_site_A": 1.63, "Bader_charge_e": -1.15}, "over_the_lowest_form_eV": {"r²SCAN": 1.37}}, {"form": "F", "S": {"height_A": 0.08, "neighbours_A": {"W": [2.35, 2.37, 2.37, 2.37, 2.43, 2.43]}, "next_atom_beyond_those_A": 3.48, "Voronoi_volume_A3": 14.5, "from_the_nearest_W_site_A": 1.12, "Bader_charge_e": -1.21}, "W_atom_farthest_off_a_site": {"height_A": 0.07, "neighbours_A": {"S": [2.37], "W": [2.43, 2.57, 2.58, 2.69, 2.71, 2.81]}, "next_atom_beyond_those_A": 3.24, "Voronoi_volume_A3": 16.0, "from_the_nearest_W_site_A": 1.27}, "S_to_that_A": 2.37, "host_atoms_well_off_their_sites": 2, "over_the_lowest_form_eV": {"r²SCAN": 3.26}}, {"form": "G", "S": {"height_A": 0.07, "neighbours_A": {"W": [2.35, 2.36, 2.36, 2.47, 2.49]}, "next_atom_beyond_those_A": 3.26, "Voronoi_volume_A3": 16.6, "from_the_nearest_W_site_A": 1.25, "Bader_charge_e": -1.11}, "W_atom_farthest_off_a_site": {"height_A": 0.01, "neighbours_A": {"W": [2.47, 2.53, 2.56, 2.57, 2.66, 2.72]}, "next_atom_beyond_those_A": 3.15, "Voronoi_volume_A3": 17.1, "from_the_nearest_W_site_A": 1.38}, "S_to_that_A": 3.85, "host_atoms_well_off_their_sites": 2, "over_the_lowest_form_eV": {"r²SCAN": 3.91}}, {"form": "H", "S": {"height_A": 0.07, "neighbours_A": {"W": [2.38, 2.38, 2.39, 2.39, 2.44, 2.53]}, "next_atom_beyond_those_A": 3.53, "Voronoi_volume_A3": 15.2, "from_the_nearest_W_site_A": 1.29, "Bader_charge_e": -1.22}, "W_atom_farthest_off_a_site": {"height_A": 0.67, "neighbours_A": {"S": [2.44], "W": [2.46, 2.5, 2.5, 2.72, 2.88]}, "next_atom_beyond_those_A": 3.17, "Voronoi_volume_A3": 16.5, "from_the_nearest_W_site_A": 1.75}, "S_to_that_A": 2.44, "host_atoms_well_off_their_sites": 2, "over_the_lowest_form_eV": {"r²SCAN": 4.32}}], "lowest_form_over_the_lowest_state_of_S_here_eV": {"r²SCAN": 0.0, "PBEsol": 0.0, "RPBE": 0.0}, "main_hops": [{"hop": 1, "between_forms": ["A", "E"], "atoms_that_move_A": [["S", 1.33], ["W", 1.02]], "S_at_the_top": {"height_A": 0.72, "neighbours_A": {"W": [2.22, 2.25, 2.29, 2.47, 2.48]}, "next_atom_beyond_those_A": 2.84, "Voronoi_volume_A3": 14.3, "Bader_charge_e": -1.19}, "top_over_its_two_ends_eV": {"r²SCAN": [1.44, 0.07]}, "top_over_the_lowest_form_eV": {"r²SCAN": 1.44}}, {"hop": 2, "between_forms": ["E", "B"], "atoms_that_move_A": [["S", 2.48], ["W", 1.34]], "S_at_the_top": {"height_A": 0.72, "neighbours_A": {"W": [2.22, 2.25, 2.29, 2.47, 2.48]}, "next_atom_beyond_those_A": 2.85, "Voronoi_volume_A3": 14.3, "Bader_charge_e": -1.19}, "top_over_its_two_ends_eV": {"r²SCAN": [0.07, 1.43]}, "top_over_the_lowest_form_eV": {"r²SCAN": 1.44}}, {"hop": 3, "between_forms": ["G", "D"], "atoms_that_move_A": [["W", 2.62], ["S", 1.47], ["W", 1.19]], "S_at_the_top": {"height_A": 0.07, "neighbours_A": {"W": [2.34, 2.35, 2.37, 2.53, 2.55]}, "next_atom_beyond_those_A": 2.88, "Voronoi_volume_A3": 15.5, "Bader_charge_e": -1.17}, "top": "A saddle that converged only to 0.24 eV/Å.", "top_over_its_two_ends_eV": {"r²SCAN": [0.47, 4.35]}, "top_over_the_lowest_form_eV": {"r²SCAN": 4.38}}, {"hop": 4, "between_forms": ["H", "F"], "atoms_that_move_A": [["W", 1.58], ["W", 0.97]], "W_at_the_top": {"height_A": 0.68, "neighbours_A": {"W": [2.35, 2.44, 2.53], "S": [2.47]}, "next_atom_beyond_those_A": 2.91, "Voronoi_volume_A3": 16.2, "Bader_charge_e": 0.13}, "top_over_its_two_ends_eV": {"r²SCAN": [0.22, 1.27]}, "top_over_the_lowest_form_eV": {"r²SCAN": 4.53}}], "lowest_route_along_[1-10]": {"hops_in_a_repeat": 3, "repeat_A": {"[1-10]": 4.48, "[22-1]": 0.0}, "highest_hop": 2, "migration_barrier_eV": {"r²SCAN": 1.44, "PBEsol": 1.4, "RPBE": 1.34}}, "lowest_route_along_[22-1]": {"hops_in_a_repeat": 7, "repeat_A": {"[1-10]": 2.24, "[22-1]": 4.75}, "highest_hop": 4, "migration_barrier_eV": {"r²SCAN": 4.53, "PBEsol": 4.36, "RPBE": 4.26}}}], "result": {"in the perfect crystal": {"carried_in_r²SCAN_by": "S as an interstitial, or on a site beside an interstitial W atom", "activation_energy_eV": {"r²SCAN": 3.66, "PBEsol": 3.86, "RPBE": 3.57}}, "along [1-10]": {"carried_in_r²SCAN_by": "S as an interstitial, or on a site beside an interstitial W atom", "activation_energy_eV": {"r²SCAN": 1.44, "PBEsol": 1.4, "RPBE": 1.34}}, "along [22-1]": {"carried_in_r²SCAN_by": "S as an interstitial, or on a site beside an interstitial W atom", "activation_energy_eV": {"r²SCAN": 4.53, "PBEsol": 4.36, "RPBE": 4.26}}, "segregation_energy_eV_negative_if_bound": {"r²SCAN": -3.71, "PBEsol": -3.29, "RPBE": -3.22}, "easiest_top_over_the_lowest_state_in_the_perfect_crystal_eV": {"r²SCAN": -2.27, "PBEsol": -1.89, "RPBE": -1.88}, "easiest_direction_less_the_perfect_crystal_eV": {"r²SCAN": -2.22, "PBEsol": -2.46, "RPBE": -2.23}, "agreement": "The methods agree on the sign. In r²SCAN, PBEsol and RPBE the activation energy is lower along the boundary. They span 0.24 eV, or 10% of the largest.", "with_the_segregation_energy_counted": {"about": "That difference plus the segregation energy is the change in the activation energy of the flux of S, while it's dilute and in equilibrium with the perfect crystal. A strongly bound one soon fills its sites, and then gains less.", "easiest_direction_less_the_perfect_crystal_eV": {"r²SCAN": -5.93, "PBEsol": -5.75, "RPBE": -5.45}, "agreement": "The methods agree on the sign. In r²SCAN, PBEsol and RPBE that flux has a lower activation energy along the boundary. They span 0.48 eV, or 8% of the largest."}, "log10_rates": {"about": "The common logarithm of (kT/h) exp(−E/kT), per second, with that activation energy as E. The prefactor is assumed, and entropies and correlation are left out, so it may be off by a few powers of ten.", "at_100_C": {"easiest direction": {"r²SCAN": -6.6, "PBEsol": -6.0, "RPBE": -5.2, "spread": 1.4}, "perfect crystal": {"r²SCAN": -36.5, "PBEsol": -39.2, "RPBE": -35.3, "spread": 3.9}}, "at_400_C": {"easiest direction": {"r²SCAN": 2.4, "PBEsol": 2.7, "RPBE": 3.1, "spread": 0.7}, "perfect crystal": {"r²SCAN": -14.3, "PBEsol": -15.8, "RPBE": -13.6, "spread": 2.2}}}}, "structures": {"of": "S as an interstitial, or on a site beside an interstitial W atom, at the boundary, relaxed in r²SCAN", "cell_A": [[8.9633, 0.0, 0.0], [0.0, 9.507, 0.0], [0.0, 0.0, 26.0919]], "boundary_at_z_A": 13.05, "symbols": "W W W W W W W W W W W W W W W W W W W W W W W W W W W W W W W W W W W W W W W W W W W W W W W W W W W W W W W W W W W W W W W W W W W W W W W W W W W W W W W W W W W W W W W W W W W W W W W W W W W W W W W W W W W W W W W W W W W W W W W W W W W W W W W W W W W W W W W W S", "lowest_form_A": [[-1.12, 2.42, 0.05], [1.12, 4.51, 0.35], [1.12, 1.89, 1.45], [1.12, 1.8, 24.79], [3.36, 2.42, 0.05], [5.6, 4.51, 0.35], [5.6, 1.89, 1.45], [5.6, 1.8, 24.79], [1.12, 7.17, 0.05], [3.36, 9.26, 0.35], [3.36, 6.64, 1.45], [3.36, 6.55, 24.79], [5.6, 7.17, 0.05], [7.84, 9.26, 0.35], [7.84, 6.64, 1.45], [7.84, 6.55, 24.79], [-1.12, 4.04, 2.11], [3.36, 1.34, 2.85], [1.12, 3.48, 3.59], [1.12, 0.81, 4.35], [-1.12, 2.93, 5.08], [3.36, 0.29, 5.82], [1.12, 2.4, 6.57], [-1.12, 4.52, 7.32], [3.36, 1.88, 8.05], [1.12, 3.98, 8.79], [1.12, 1.32, 9.54], [-1.14, 3.46, 10.3], [3.36, 0.76, 11.0], [1.19, 2.85, 11.68], [3.39, 2.32, 13.09], [1.13, 0.24, 13.36], [1.2, 2.85, 14.54], [3.36, 0.73, 15.2], [-1.12, 3.43, 15.94], [1.13, 1.28, 16.68], [1.13, 3.94, 17.45], [3.37, 1.82, 18.17], [-1.12, 4.46, 18.91], [1.12, 2.35, 19.66], [3.36, 0.24, 20.41], [-1.12, 2.86, 21.14], [1.12, 0.74, 21.88], [1.12, 3.4, 22.65], [3.36, 1.27, 23.41], [-1.12, 3.98, 24.08], [3.36, 4.04, 2.11], [7.84, 1.34, 2.85], [5.6, 3.48, 3.59], [5.6, 0.81, 4.35], [3.36, 2.93, 5.08], [7.84, 0.3, 5.82], [5.6, 2.41, 6.58], [3.36, 4.51, 7.31], [7.84, 1.88, 8.06], [5.6, 3.99, 8.79], [5.6, 1.32, 9.54], [3.38, 3.46, 10.3], [7.85, 0.78, 11.04], [5.59, 2.89, 11.71], [7.88, 2.4, 13.09], [5.64, 0.35, 13.46], [5.6, 2.88, 14.53], [7.87, 0.74, 15.16], [3.38, 3.43, 15.94], [5.61, 1.28, 16.68], [5.6, 3.94, 17.45], [7.85, 1.82, 18.16], [3.37, 4.46, 18.92], [5.61, 2.35, 19.66], [7.84, 0.24, 20.41], [3.36, 2.87, 21.14], [5.6, 0.74, 21.88], [5.6, 3.4, 22.65], [7.84, 1.27, 23.41], [3.36, 3.98, 24.08], [1.12, 8.79, 2.11], [5.6, 6.1, 2.86], [3.36, 8.23, 3.59], [3.36, 5.56, 4.35], [1.12, 7.69, 5.08], [5.6, 5.05, 5.83], [3.36, 7.16, 6.58], [1.11, 9.27, 7.32], [5.6, 6.64, 8.05], [3.35, 8.75, 8.79], [3.35, 6.1, 9.55], [1.11, 8.23, 10.33], [5.54, 5.56, 10.98], [3.32, 7.72, 11.73], [5.57, 7.22, 13.11], [3.73, 4.97, 13.17], [3.34, 7.67, 14.52], [5.56, 5.53, 15.25], [1.12, 8.18, 15.94], [3.36, 6.05, 16.69], [3.36, 8.7, 17.44], [5.61, 6.59, 18.19], [1.12, 9.22, 18.92], [3.37, 7.1, 19.67], [5.6, 4.99, 20.42], [1.12, 7.62, 21.15], [3.36, 5.5, 21.88], [3.36, 8.16, 22.65], [5.6, 6.02, 23.41], [1.12, 8.73, 24.08], [5.6, 8.79, 2.11], [10.08, 6.1, 2.85], [7.84, 8.23, 3.6], [7.84, 5.57, 4.35], [5.6, 7.69, 5.08], [10.08, 5.05, 5.83], [7.84, 7.16, 6.58], [5.6, 9.27, 7.32], [10.08, 6.64, 8.05], [7.84, 8.76, 8.8], [7.84, 6.1, 9.58], [5.59, 8.24, 10.33], [10.12, 5.53, 10.94], [7.84, 7.73, 11.73], [10.1, 7.07, 13.12], [7.02, 4.98, 13.11], [7.85, 7.67, 14.52], [10.13, 5.5, 15.28], [5.6, 8.19, 15.94], [7.84, 6.05, 16.68], [7.85, 8.7, 17.44], [10.09, 6.58, 18.18], [5.61, 9.22, 18.91], [7.84, 7.1, 19.66], [10.09, 4.99, 20.41], [5.6, 7.62, 21.15], [7.84, 5.5, 21.88], [7.84, 8.16, 22.65], [10.08, 6.02, 23.41], [5.6, 8.74, 24.08], [0.38, 4.67, 13.11]], "top_of_the_easiest_route_A": [[-1.12, 2.42, 0.05], [1.12, 4.51, 0.35], [1.12, 1.89, 1.45], [1.12, 1.8, 24.79], [3.36, 2.42, 0.05], [5.6, 4.51, 0.35], [5.6, 1.89, 1.45], [5.6, 1.8, 24.79], [1.12, 7.17, 0.05], [3.36, 9.26, 0.35], [3.36, 6.64, 1.45], [3.36, 6.55, 24.79], [5.6, 7.17, 0.05], [7.84, 9.26, 0.35], [7.84, 6.64, 1.45], [7.84, 6.55, 24.79], [-1.11, 4.04, 2.11], [3.37, 1.34, 2.85], [1.14, 3.47, 3.59], [1.14, 0.81, 4.35], [-1.1, 2.93, 5.07], [3.39, 0.29, 5.82], [1.15, 2.4, 6.55], [-1.08, 4.51, 7.31], [3.41, 1.87, 8.04], [1.18, 3.96, 8.76], [1.16, 1.28, 9.48], [-1.06, 3.45, 10.3], [3.44, 0.74, 11.01], [1.28, 2.59, 11.66], [3.41, 2.35, 13.12], [1.09, 0.2, 13.5], [1.1, 2.91, 14.51], [3.32, 0.74, 15.19], [-1.17, 3.43, 15.98], [1.08, 1.3, 16.68], [1.08, 3.95, 17.46], [3.32, 1.83, 18.17], [-1.16, 4.47, 18.93], [1.09, 2.35, 19.68], [3.33, 0.24, 20.42], [-1.15, 2.87, 21.15], [1.1, 0.75, 21.88], [1.1, 3.41, 22.65], [3.35, 1.27, 23.41], [-1.13, 3.98, 24.08], [3.37, 4.04, 2.11], [7.85, 1.34, 2.85], [5.62, 3.47, 3.59], [5.62, 0.81, 4.35], [3.39, 2.93, 5.07], [7.87, 0.29, 5.82], [5.64, 2.4, 6.57], [3.41, 4.51, 7.3], [7.87, 1.87, 8.05], [5.65, 4.0, 8.8], [5.65, 1.33, 9.56], [3.42, 3.45, 10.3], [7.86, 0.74, 11.02], [5.61, 2.95, 11.72], [7.8, 2.35, 13.1], [5.6, 0.27, 13.42], [5.56, 2.89, 14.54], [7.81, 0.75, 15.18], [3.31, 3.42, 15.94], [5.56, 1.3, 16.69], [5.55, 3.94, 17.48], [7.8, 1.82, 18.17], [3.32, 4.46, 18.93], [5.57, 2.35, 19.68], [7.81, 0.24, 20.42], [3.33, 2.87, 21.15], [5.58, 0.75, 21.89], [5.58, 3.41, 22.66], [7.83, 1.27, 23.41], [3.35, 3.98, 24.08], [1.13, 8.79, 2.1], [5.61, 6.1, 2.85], [3.38, 8.23, 3.59], [3.38, 5.56, 4.35], [1.14, 7.68, 5.07], [5.63, 5.05, 5.82], [3.4, 7.16, 6.56], [1.15, 9.25, 7.3], [5.65, 6.64, 8.04], [3.41, 8.75, 8.79], [3.45, 6.1, 9.53], [1.16, 8.22, 10.33], [5.64, 5.53, 11.0], [3.38, 7.67, 11.73], [5.59, 7.11, 13.11], [3.37, 5.01, 13.49], [3.3, 7.64, 14.5], [5.45, 5.52, 15.29], [1.07, 8.19, 15.94], [3.29, 6.06, 16.71], [3.31, 8.71, 17.44], [5.55, 6.59, 18.19], [1.08, 9.22, 18.92], [3.32, 7.11, 19.68], [5.57, 5.0, 20.42], [1.09, 7.63, 21.15], [3.34, 5.5, 21.89], [3.34, 8.16, 22.66], [5.59, 6.02, 23.41], [1.11, 8.74, 24.08], [5.61, 8.79, 2.1], [10.09, 6.09, 2.85], [7.86, 8.23, 3.59], [7.86, 5.56, 4.35], [5.63, 7.69, 5.07], [10.11, 5.04, 5.82], [7.88, 7.16, 6.56], [5.64, 9.26, 7.32], [10.13, 6.63, 8.03], [7.88, 8.75, 8.79], [7.88, 6.11, 9.53], [5.64, 8.22, 10.34], [10.24, 5.54, 10.87], [7.85, 7.68, 11.72], [10.06, 7.04, 13.12], [7.51, 5.1, 13.83], [7.79, 7.68, 14.54], [10.05, 5.51, 15.26], [5.55, 8.2, 15.94], [7.78, 6.07, 16.73], [7.8, 8.71, 17.45], [10.04, 6.59, 18.18], [5.56, 9.22, 18.92], [7.8, 7.11, 19.68], [10.05, 5.0, 20.42], [5.57, 7.63, 21.16], [7.82, 5.5, 21.89], [7.82, 8.16, 22.66], [10.07, 6.02, 23.41], [5.59, 8.74, 24.09], [0.01, 4.38, 12.32]]}, "run_times": ["search for forms and paths on the learned potential PET-MAD, 40 runs (127 to 137 atoms): 2 to 2,892 s each on 8 vCPUs (AMD EPYC, Intel Xeon).", "search for forms and paths on the learned potential PET-MAD, 2 runs (135 to 137 atoms): 4,133 to 4,187 s each on 16 vCPUs (AMD EPYC).", "force constants on the learned potential PET-MAD, from which DFT's optimiser starts, 31 runs (135 to 137 atoms): 33 to 187 s each on 8 vCPUs (AMD EPYC, Intel Xeon).", "r²SCAN relaxations of forms, paths and saddles in the DFT code, 39 runs (135 to 137 atoms): 23 to 301 s each on one H100.", "r²SCAN single point, with a search for lower electronic states, in the DFT code, 25 runs (128 to 137 atoms): 27 to 49 s each on one H100.", "PBEsol stresses of the perfect crystal, for its lattice, in the DFT code (1 atoms): 4 s on 16 vCPUs (AMD EPYC).", "PBEsol single point, with a search for lower electronic states, in the DFT code, 12 runs (128 to 137 atoms): 13 to 25 s each on one H100.", "RPBE stresses of the perfect crystal, for its lattice, in the DFT code (1 atoms): 5 s on 16 vCPUs (AMD EPYC).", "RPBE single point, with a search for lower electronic states, in the DFT code, 12 runs (128 to 137 atoms): 14 to 27 s each on one H100.", "r²SCAN relaxations of forms, paths and saddles in the DFT code, 8 runs (128 to 135 atoms): 189 to 2,178 s each on 8 vCPUs (AMD EPYC 9755).", "r²SCAN single point, with a search for lower electronic states, in the DFT code (136 atoms): 35 s on one H200.", "PBEsol single point, with a search for lower electronic states, in the DFT code, 2 runs (128 to 136 atoms): 88 to 303 s each on 16 vCPUs (AMD EPYC).", "RPBE single point, with a search for lower electronic states, in the DFT code, 2 runs (128 to 136 atoms): 81 to 293 s each on 16 vCPUs (AMD EPYC).", "r²SCAN single point, with a search for lower electronic states, in the DFT code (128 atoms): 241 s on 16 vCPUs (AMD EPYC)."]}